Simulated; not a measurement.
{"property": "binding of a point defect to a dislocation", "host": "GaAs", "host_structure": "zinc-blende", "dislocation": "30° Shockley partial", "burgers_vector": "1/6⟨112⟩, 2.31 Å long", "line": "⟨110⟩", "glide_plane": "{111}", "core": "As core", "form": "glide set, with its core atoms paired along the line", "defect": "Sb in place of As", "series": ["Substitutes for As, and its vacancy, at the 30° Shockley partial (As core) in GaAs, by defect", "Sb in place of As at the dislocations of GaAs, by dislocation"], "definition": "The defect's energy in the perfect crystal less that at its best place found at the core, each over the same cell without it, so that a positive value means attraction. The defect is defined by the atoms added and removed, and may take any shape. The main value has the Fermi level at the middle of each method's own gap, and on each side the charge that HSE06 makes stable there, among those found. The cores' own bands keep their filling.", "cell": "A periodic cell of 576 atoms, 16.0 Å long along the line, has two straight dislocations of opposite sign, joined by a ribbon of intrinsic stacking fault. Each lies 19 Å from the nearest other, and the cell was strained to cancel its mean stress, except along the line. The two cores are chemically unlike, and can carry opposite charges, which shifts each one's electrostatic potential. One dislocation takes the defect.", "method": "Plane-wave PAW DFT in our DFT code, at 0 K, with no vibrations or spin–orbit coupling. Every run has a cutoff of 330 eV (the middle of its fade, and below the program's default for many elements), with our DFT code's larger frozen core for As, and Gaussian smearing of 0.01 eV. r²SCAN relaxed the structures, at its own lattice. The values in HSE06 and a dielectric-dependent r²SCAN hybrid (8.6% exact exchange, which is 1/ε∞ in r²SCAN) are single points on those. Each supercell's energy follows our DFT code's search for lower electronic states, magnetic ones included. The reference is a perfect supercell of 576 atoms with the same length along the line. Forces are under 0.02 eV/Å, at the k-point (¼, ¼, ¼). Charged cells have Kumagai and Oba's correction, with r²SCAN's static permittivity (a mean of 13.7), and the two cells are aligned by the potential at the atoms farthest from the cores. A charge counts only where our own test finds its carriers bound to the defect, and not spread through the cell or along a core. A carrier that only a hybrid's own relaxation would trap is missed.", "search": "At the core the learned potential PET-MAD made 62 relaxations, from unlike sites and from random leaps. At each charge of the main search another learned potential relaxed 42 starts. DFT relaxed 15 structures: the lowest of those and some sites picked for their strain or bonding, and at other charges its own lowest and some with a bond opened. The perfect crystal was searched likewise, with 3 in DFT.", "known_errors": "This kind of calculation missed its small check against measurements. In Si, r²SCAN binds neutral O 44% and neutral B 90% more strongly than measured, and neutral Au 53% more weakly, though measurements average over sites. A weaker check of sites, mostly against images of nitride alloys, passed with 9 of 10: in eight cases in GaN, AlN and diamond (four from one experiment) r²SCAN puts the solute on the observed side of the core, as its size alone would, and in GaN it picks the dislocation that gathers more Al, but not the one that gathers more Mg. Binding energies in other hosts, and the charge levels, are unchecked. In 15 repeats, a cell with 1.8 times the atoms changed r²SCAN's binding by 0.025 eV (3%) on average, and by up to 0.08 eV (20%) for a charged dopant in GaAs. In 5, a longer line changed it by 0.016 eV (1%) on average. In 29 random cases, two searches from different seeds, one twice as wide and neither with exchanges of atoms, gave main values within 0.05 eV in 25. For a vacancy and an interstitial in SiC they differed by 0.6 and 0.7 eV (19 and 66%). In 6 cases the energy at some charge differed by over 0.1 eV, so the other charges and the levels are less sure. On 67 bindings in 14 semiconductors, r²SCAN in VASP differed by 0.024 eV (2%) on average, and at most by 0.18 eV (43%), for Cu in InP. That leaves out five in which VASP ended in another spin state, and those in which it gave no value. In 58 tests of r²SCAN, PBEsol and RPBE on small cells, these settings gave forces within 0.5% of those at 600 eV with the default cores.", "charge": {"at_the_core": 0, "in_the_perfect_crystal": 0}, "binding_energy_eV": {"r²SCAN": 0.24, "HSE06": 0.24, "dielectric-dependent r²SCAN hybrid": 0.24}, "agreement": "All find attraction. They span 0.00 eV, or 0% of their mean size.", "by_charge": {"+2": {"r²SCAN at the core": "leaves holes in a band", "r²SCAN in the perfect crystal": "leaves holes in a band"}, "0": {"r²SCAN at the core": "3 Ga + 1 As at 2.57–2.69 Å, 0.0 μB", "r²SCAN in the perfect crystal": "4 Ga at 2.59 Å, 0.0 μB", "binding_eV": {"r²SCAN": 0.24, "HSE06": 0.24}}, "−1": {"r²SCAN at the core": "3 Ga + 1 As at 2.57–2.71 Å, 1.0 μB, but not stable while the clean core is neutral, so the core itself may hold these carriers", "r²SCAN in the perfect crystal": "not calculated"}, "−2": {"r²SCAN at the core": "3 Ga + 1 As at 2.57–2.74 Å, 0.0 μB, but not stable while the clean core is neutral, so the core itself may hold these carriers", "r²SCAN in the perfect crystal": "leaves electrons in a band"}}, "charge_levels": {"about": "Transitions between the charges that count, in eV above the perfect crystal's valence edge, so with no shallow, hydrogen-like ones. HSE06 has only the charges that r²SCAN makes stable in or near its gap, at the core or in the crystal. The core's are given only within the window in which the clean core stays neutral, as judged by the clean array's bands and by opening a bond to trap two carriers.", "r²SCAN": {"crystal's_gap": 0.96, "in_the_perfect_crystal": "none found", "window": [0.1, 0.65], "at_the_core": "none found", "binding_eV_with_the_Fermi_level_at_the_window's_ends": [0.24, 0.24]}, "HSE06": {"crystal's_gap": 1.36, "in_the_perfect_crystal": "none found", "window": [0.12, 0.93], "at_the_core": "none found", "binding_eV_with_the_Fermi_level_at_the_window's_ends": [0.24, 0.24]}}, "by_place": {"about": "r²SCAN's binding at each unlike place that it relaxed, with the charge 0 there and in the perfect crystal. It leaves out 1 where the defect didn't hold that charge or the other dislocation changed, which may be lower.", "columns": ["x from the core's middle (Å)", "y", "the clean site's volume (% over the crystal's)", "nearest atoms", "binding (eV)"], "rows": [[-0.2, -1.0, 5.3, "3 Ga + 1 As at 2.57–2.69 Å", 0.24], [-0.2, -1.0, 4.6, "3 Ga + 1 As at 2.57–2.69 Å", 0.24], [-1.9, 2.4, 6.4, "4 Ga at 2.62–2.65 Å", 0.21], [9.7, 9.0, 0.1, "4 Ga at 2.59 Å", 0.01, "between the dislocations"], [1.0, -4.3, -4.8, "4 Ga at 2.55–2.58 Å", -0.23]]}, "structures_in_r²SCAN": {"about": "Of the main states. Atoms are given in Å from the guest, with z along the line, and at the core y normal to {111}. The crystal's nearest neighbours are 2.45 Å apart. A Löwdin charge depends on its basis, and suits only a comparison of the two places.", "clean_core": {"period_ang": 8.02, "in_8.02_ang_of_line": {"rings_of_3_4_5_or_7_atoms": {"5": 3}, "atoms_without_their_four_usual_neighbours": {"As bonded to 1 As and 3 Ga": 2}}, "shortest_and_longest_bonds_ang": {"Ga–As": [2.4, 2.56], "As–As": [2.53, 2.53]}, "least_and_greatest_bond_angle_deg": [91, 124]}, "at_the_core": {"ang_from_the_core's_middle": 1.0, "side": "the extra half-plane's (compressed)", "clean_site's_Voronoi_volume_percent_over_the_crystal's": 5.3, "clean_site's_neighbours": {"As": 1, "Ga": 3}, "electron's_potential_energy_at_the_clean_site_over_the_far_atoms'_eV": -0.57, "nearest_atoms": "3 Ga + 1 As at 2.57–2.69 Å", "ang_off_its_site": 0.06, "host_atoms_that_moved_over_0.3_bonds": 0, "Lowdin_charge_e": 0.33, "moment_added_to_the_cell_muB": 0.0, "atoms": ["Sb 0.00 0.00 0.00", "Ga 2.32 1.06 0.27", "Ga -0.03 -2.53 0.62", "Ga -2.21 1.07 0.99", "As -0.06 -0.02 -2.69", "As -3.46 0.18 -0.96", "As 1.17 -3.32 -1.35", "Ga -2.24 1.03 -2.90", "As 3.41 0.15 -1.70", "As 1.88 3.45 -0.13", "As 3.20 0.17 2.40", "Ga -0.06 -2.42 -3.23", "As -2.36 -3.19 0.86", "As -1.82 3.47 1.46", "Ga 2.05 0.99 -3.59", "As 1.07 -3.10 2.71", "Ga -3.48 -2.30 -1.09", "Ga 3.40 -2.32 -1.53"]}, "in_the_perfect_crystal": {"nearest_atoms": "4 Ga at 2.59 Å", "ang_off_its_site": 0.0, "host_atoms_that_moved_over_0.3_bonds": 0, "Lowdin_charge_e": 0.22, "moment_added_to_the_cell_muB": 0.0, "relaxation_volume_from_the_cell's_pressure_ang3": 11.3, "atoms": ["Sb 0.00 0.00 0.00", "Ga -1.22 0.86 -2.11", "Ga -1.22 0.86 2.11", "Ga 0.00 -2.59 0.00", "Ga 2.44 0.86 0.00", "As 0.00 0.00 -4.04", "As 0.00 0.00 4.04", "As 3.51 0.00 -2.02", "As 1.17 -3.31 -2.02", "As 3.51 0.00 2.02", "As 1.17 -3.31 2.02", "As 2.34 3.31 0.00", "As -2.34 -3.31 0.00", "As -3.51 0.00 -2.02", "As -1.17 3.31 -2.02", "As -1.17 3.31 2.03", "As -3.51 0.00 2.03"]}}, "run_times": ["r²SCAN relaxation of the host alone in the dipole's cell, with a search for lower electronic states, in our DFT code (576 atoms): 48 s on one H200.", "a search of a defect's sites and shapes, with the learned potential PET-MAD, 2 runs (576 atoms): 132 to 191 s each on 16 vCPUs (AMD EPYC, Intel Xeon).", "r²SCAN relaxation of the defect in the dipole's cell, with a search for lower electronic states, in our DFT code, 15 runs (576 atoms): 46 to 105 s each on one H100.", "relaxations with a learned potential, and not DFT, 7 runs (576 atoms): 4 to 16 s each on one shared H100.", "r²SCAN relaxation of the host after the guest has left, in the dipole's cell, with a search for lower electronic states, in our DFT code (576 atoms): 51 s on one H100.", "HSE06 single point of the defect in the dipole's cell, with a search for lower electronic states, in our DFT code, 3 runs (576 atoms): 100 to 101 s each on one H100.", "HSE06 single point of the host alone in the dipole's cell, with a search for lower electronic states, in our DFT code (576 atoms): 93 s on one H100.", "r²SCAN relaxation of carriers that the clean core traps, in the dipole's cell, with a search for lower electronic states, in our DFT code (576 atoms): 52 s on one H200.", "r²SCAN relaxation of carriers that the clean core traps, in the dipole's cell, with a search for lower electronic states, in our DFT code (576 atoms): 54 s on one H100.", "HSE06 single point of carriers that the clean core traps, in the dipole's cell, with a search for lower electronic states, in our DFT code (576 atoms): 89 s on one H200.", "dielectric-dependent r²SCAN hybrid single point of the defect in the dipole's cell, with a search for lower electronic states, in our DFT code (576 atoms): 128 s on one H100.", "dielectric-dependent r²SCAN hybrid single point of the host alone in the dipole's cell, with a search for lower electronic states, in our DFT code (576 atoms): 113 s on one H200.", "r²SCAN relaxation of the host alone in the perfect supercell, with a search for lower electronic states, in our DFT code (576 atoms): 41 s on one H100.", "r²SCAN relaxation of the defect in the perfect supercell, with a search for lower electronic states, in our DFT code, 3 runs (576 atoms): 44 to 60 s each on one H100.", "HSE06 single point of the defect in the perfect supercell, with a search for lower electronic states, in our DFT code (576 atoms): 100 s on one H100.", "HSE06 single point of the host alone in the perfect supercell, with a search for lower electronic states, in our DFT code (576 atoms): 87 s on one H200.", "dielectric-dependent r²SCAN hybrid single point of the defect in the perfect supercell, with a search for lower electronic states, in our DFT code (576 atoms): 124 s on one H100.", "dielectric-dependent r²SCAN hybrid single point of the host alone in the perfect supercell, with a search for lower electronic states, in our DFT code (576 atoms): 114 s on one H200."]}